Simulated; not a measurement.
{"formula": "CoAl", "space_group": "Pm-3m", "property": "relaxed structure and ground state", "method": {"name": "revPBE", "program": "dft", "in_general": "The crystal is relaxed with density functional theory in a plane-wave PAW code, using revPBE, a GGA functional, with spin. DFT starts from a learned potential's guess (PET-MAD or PET-OMat) where that lies near the starting structure, and from the starting structure too where the guess goes far. A few collinear magnetic orders are tried wherever a moment survives, and the relaxation keeps the starting symmetry unless such an order lowers it. All this is at 0 K, for perfectly ordered crystals, without zero-point energy, spin–orbit coupling, a Hubbard U or long-range dispersion forces."}, "structure": {"cell": {"a": 2.868}, "sites": [["Co", "1a", 0, 0, 0], ["Al", "1b", 0.5, 0.5, 0.5]], "relaxed_in": "revPBE", "starting_structure": "a calculated one from the Open Quantum Materials Database", "before_relaxation": {"space_group": "Pm-3m", "cell": {"a": 2.82}, "sites": [["Co", "1a", 0, 0, 0], ["Al", "1b", 0.5, 0.5, 0.5]]}}, "values": {"volume_Å3_per_atom": 11.8, "density_g_per_cm3": 6.05, "formation_energy_eV_per_atom": -0.568, "band_gap_eV": 0.0, "magnetic_order": "none"}, "notes_on_the_results": {"notes": ["Relaxed CoAl: space group Pm-3m, 2 atoms in the primitive cell, 11.80 Å³ per atom, 6.05 g/cm³", "Neighbours: Co has 8 Al at 2.48 Å and 6 Co at 2.87 Å. Al has 8 Co at 2.48 Å and 6 Al at 2.87 Å.", "Formation energy: −0.568 eV per atom, from ferromagnetic hcp Co (space group P6_3/mmc) and fcc Al (space group Fm-3m).", "Magnetism: no moments. No lower state came from starting with parallel or opposed spins.", "Band gap (revPBE): none, so it is a metal. The density of states at the Fermi level, averaged over about 0.1 eV, is 0.39 per eV per atom."]}, "run_times": {"this_calculation": ["revPBE single point, 10 runs: from 3 s (2 atoms, 2,916 k-points, light settings) to 6 s (4 atoms, 1,458 k-points, spin-polarised, light settings) on 4 vCPUs (AMD EPYC), summing to 42 s.", "revPBE relaxation, 2 runs (2 atoms): 6 s (4,000 k-points, 5 steps) and 6 s (8,192 k-points, 4 steps) on 4 vCPUs (AMD EPYC).", "revPBE single point with band energies (2 atoms, 2,048 k-points, bands at 288 k-points): 4 s on 4 vCPUs (AMD EPYC).", "Together these used 3.9 vCPU-minutes."]}}